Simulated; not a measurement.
{"formula": "CaBiO2At", "space_group": "I4mm", "property": "refractive index and optical absorption", "method": {"name": "r²SCAN with spin–orbit coupling, by independent particles, with the shift that would give HSE06's gap without the coupling, and without excitons, local fields or phonons", "program": "dft", "known_error": "In our tests it missed 15 measured gaps of compounds of Tl, Pb or Bi by 0.4 eV on average, mostly too low, and eight refractive indices were 4% too high."}, "notes": ["Each transition is smeared by 0.1 eV, which limits how well an onset is placed.", "The remaining notes are on the crystal's structure and ground state.", "Nearly all the compounds of At from which the hull is built are copies of like elements' compounds, so a missing competing phase is likelier than usual.", "Spin–orbit coupling, left out unless a result names it, is strong in At. In our r²SCAN tests it raised four astatides' formation energies by 0.2 eV per At atom, lowered KAtF₄'s by as much, and narrowed the astatides' gaps by up to 0.9 eV.", "The ground state's two gaps alone don't show whether spin–orbit coupling has inverted the bands.", "The gap in r²SCAN is typically 20 to 30% too narrow, by our tests.", "With spin–orbit coupling a gap in r²SCAN is usually too narrow, unless the bands are inverted, so it needn't be nearer the real one than the gap without."], "structure": {"cell": {"a": 4.027, "c": 13.749}, "sites": [["Ca", "2a", 0, 0, 0], ["Bi", "2a", 0, 0, 0.3453], ["O", "4b", 0, 0.5, 0.418], ["At", "2a", 0, 0, 0.6569]], "relaxed_in": "r²SCAN", "starting_structure": "a guess, made by putting other elements into another crystal's structure, with its cell estimated from like compounds, by learned potentials and a fit to DFT's volumes"}, "values": {"refractive_index_at_long_wavelengths": 2.54, "electronic_permittivity": 6.46, "refractive_index_at_589_nm": 2.62, "refractive_index_at_589_nm_by_polarisation": {"across c": 2.66, "along c": 2.55}, "birefringence_at_long_wavelengths": 0.275, "birefringence_at_589_nm": 0.114, "abbe_number": null, "onset_of_direct_absorption_at_1_per_μm_eV": 1.22, "onset_above_band_gap_eV": 0.07, "onset_of_direct_absorption_at_10_per_μm_eV": 2.99, "direct_absorption_at_589_nm_per_μm": 8.5, "efficiency_of_an_ideal_solar_cell_0.5_μm_thick_by_direct_absorption_percent": 30.1}, "ground_state": {"method": "r²SCAN", "program": "dft", "energy_above_hull_meV_per_atom": 0, "magnetic_order": "none"}, "notes_on_the_results": {"notes": ["Every transition is moved up by 0.34 eV, which without the coupling would make the least direct gap 2.33 eV, as in HSE06. The coupling narrows r²SCAN's least direct gap by 1.11 eV, to 0.88 eV, which the shift makes 1.22 eV. It narrows r²SCAN's band gap by 0.73 eV, and the same change turns the 1.88 eV in HSE06 into 1.15 eV.", "Some polarisation reaches 1 per μm at 1.22 eV, and at 1.60 eV all of them do, a spread of 0.38 eV. By axis, it is first reached at 1.22 eV across c and 1.60 eV along c.", "Up to 8 eV, the mean ε₂, smoothed by 0.1 eV, has peaks of 2.0 at 2.2 eV, 6.4 at 4.6 eV and 6.9 at 6.3 eV.", "Light of 589 nm lies above the direct gap, so the index there is the real part of a complex one, which we haven't tested and which can change fast with the wavelength. The mean index doesn't rise from 656 nm to 486, where it is 2.62 and 2.54, so it has no Abbe number.", "Sunlight (AM1.5G) offers 42.5 mA/cm² above the band gap of 1.15 eV, of which a film 500 nm thick on a mirror, with no reflection at its front, absorbs 38.3 by direct transitions. With only the radiative loss of a perfect absorber with that gap, a film's efficiency would be 30.1%.", "Without the coupling, by the same functional and shift, absorption would reach 1 per μm at 2.33 eV, which is 0.45 eV above its band gap of 1.88 eV; the spread between polarisations would be 0.64 eV; the index at 589 nm would be 2.58; a film's efficiency would be 11.8%."]}, "run_times": {"this_property": ["r²SCAN single point, 2 runs (5 atoms): 5 s (100 k-points) and 14 s (400 k-points) on 4 vCPUs (Intel Xeon).", "HSE06 single point with band energies (5 atoms, 147 k-points, bands at 2 k-points): 25 s on 16 vCPUs (Intel Xeon).", "r²SCAN+SOC single point with band energies (5 atoms, 100 k-points, with a search for the band edges over many further k-points): 34 s on 16 vCPUs (Intel Xeon).", "r²SCAN+SOC single point with independent-particle optics (5 atoms, 512 k-points, 32,768-point k-mesh for the optics, 54 empty bands): 18 min on 32 vCPUs (Intel Xeon).", "r²SCAN single point with independent-particle optics (5 atoms, 512 k-points, 32,768-point k-mesh for the optics, 27 empty bands): 6.9 min on 16 vCPUs (Intel Xeon).", "r²SCAN single point with independent-particle optics (5 atoms, 147 k-points, 27 empty bands, k·p interpolation between the k-points): 76 s on 4 vCPUs (Intel Xeon).", "Together these used 12 vCPU-hours."]}}